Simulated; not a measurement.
{"formula": "Nb5O12F", "space_group": "Pmma", "property": "effective masses", "method": {"name": "r²SCAN without spin–orbit coupling or phonons, as the bare bands' conductivity masses, averaged over each edge's carriers at 300 K", "program": "The DFT code and BoltzTraP2 26.3.1", "known_error": "In our tests against HSE06 with spin–orbit coupling, r²SCAN's mean masses were 8% off for the electrons of 12 semiconductors and 13% off for the holes of nine, which were mostly too light."}, "notes": ["A carrier's mass is the harmonic mean over directions.", "The distance to the next band is the least at one k-point, among the states within 0.1 eV of the edge.", "Coordinates of k are in the reciprocal axes of the conventional cell.", "The remaining notes are on the crystal's structure and ground state.", "The gap in r²SCAN is typically 20 to 30% too narrow, by our tests."], "values": {"electron_mass_mₑ": 0.7, "electron_masses_by_direction_mₑ": {"along b": 0.29, "along c": 2.1, "along a": 2.8}, "electron_density_of_states_mass_mₑ": 1.5, "effective_density_of_conduction_states_at_300_K_per_cm3": 4.6e+19, "conduction_bottom_at": "near k = (0, 0, 0.4)", "distance_to_the_next_conduction_band_eV": 0.0, "hole_mass_mₑ": 2.8, "hole_masses_by_direction_mₑ": {"along b": 1.2, "along a": 6.7, "along c": 13}, "hole_density_of_states_mass_mₑ": 3.8, "effective_density_of_valence_states_at_300_K_per_cm3": 1.9e+20, "valence_top_at": "zone-boundary point k = (0, 0.5, 0)", "distance_to_the_next_valence_band_eV": 0.0}, "structure": {"cell": {"a": 17.784, "b": 3.804, "c": 6.438}, "sites": [["Nb", "2e", 0.25, 0, 0.242], ["Nb", "4i", 0.0642, 0, 0.3102], ["Nb", "4i", 0.1433, 0, 0.7847], ["O", "2e", 0.25, 0, 0.8111], ["O", "2f", 0.25, 0.5, 0.1934], ["O", "4i", 0.0483, 0, 0.6191], ["O", "4i", 0.1459, 0, 0.0933], ["O", "4i", 0.1714, 0, 0.4632], ["O", "4j", 0.0583, 0.5, 0.2809], ["O", "4j", 0.1293, 0.5, 0.8003], ["F", "2a", 0, 0, 0]], "relaxed_in": "r²SCAN", "starting_structure": "a calculated one from the Materials Project"}, "ground_state": {"method": "r²SCAN", "program": "dft", "energy_above_hull_meV_per_atom": 24, "magnetic_order": "none"}, "run_times": {"this_property": ["r²SCAN single point with band energies, 6 runs (36 atoms, 24 k-points): from 10 s (bands at 36 k-points) to 52 s (bands at 320 k-points) on 16 vCPUs (AMD EPYC), summing to 3.6 min.", "r²SCAN single point with band energies (36 atoms, 24 k-points, bands at 1 k-point): 20 s on 4 vCPUs (AMD EPYC).", "BoltzTraP2, band interpolation and Boltzmann transport (36 atoms, 10 bands, 660 irreducible k-points): 16 s on 4 vCPUs (AMD EPYC).", "Together these used 60 vCPU-minutes."]}}